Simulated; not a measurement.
{"formula": "Ac2AlRhO6", "space_group": "Fm-3m", "property": "effective masses", "method": {"name": "r²SCAN without spin–orbit coupling or phonons, as the bare bands' conductivity masses, averaged over each edge's carriers at 300 K", "program": "The DFT code and BoltzTraP2 26.3.1", "known_error": "We have no test on the edges of a gap that may lie between d levels, whose masses depend strongly on the functional."}, "notes": ["The distance to the next band is the least at one k-point, among the states within 0.1 eV of the edge.", "Spin–orbit coupling on its heavy atoms can change the masses markedly.", "The remaining notes are on the crystal's structure and ground state.", "In our tests on compounds of Rh, Ir, Pd, Pt or Au with oxygen or a halogen, the gap in r²SCAN was typically 30 to 50% narrower than HSE06's, which may itself be too wide."], "caution": "Some of these results are doubtful; see the notes after them.", "structure": {"cell": {"a": 7.857}, "sites": [["Al", "4a", 0, 0, 0], ["Rh", "4b", 0.5, 0.5, 0.5], ["Ac", "8c", 0.25, 0.25, 0.25], ["O", "24e", 0.2413, 0, 0]], "relaxed_in": "r²SCAN", "starting_structure": "a calculated one from the Alexandria database"}, "values": {"electron_mass_mₑ": 0.77, "electron_density_of_states_mass_mₑ": 1.5, "effective_density_of_conduction_states_at_300_K_per_cm3": 4.8e+19, "conduction_bottom_at": "X", "distance_to_the_next_conduction_band_eV": 1.28, "hole_mass_mₑ": 2.4, "hole_density_of_states_mass_mₑ": 12, "effective_density_of_valence_states_at_300_K_per_cm3": 1e+21, "valence_top_at": "X", "distance_to_the_next_valence_band_eV": 0.0}, "ground_state": {"method": "r²SCAN", "program": "dft", "energy_above_hull_meV_per_atom": 8, "magnetic_order": "none"}, "notes_on_the_results": {"notes": ["Two bands meet at the valence top, to within 5 meV.", "The gap of these bands, 1.62 eV, is well under HSE06's with spin–orbit coupling, 3.06, but HSE06 can overstate the gaps of such compounds, so either may be the nearer."]}, "run_times": {"this_property": ["r²SCAN single point with band energies, 2 runs (10 atoms, 4×4×4 k-mesh): 10 s (bands at 22 k-points) and 25 s (bands at 112 k-points) on 4 vCPUs (Intel Xeon).", "r²SCAN single point with band energies, 3 runs (10 atoms, 4×4×4 k-mesh): from 9 s (bands at 222 k-points) to 22 s (bands at 320 k-points) on 16 vCPUs (Intel Xeon), summing to 43 s.", "BoltzTraP2, band interpolation and Boltzmann transport (10 atoms, 3 bands, 332 irreducible k-points): 6 s on 4 vCPUs (AMD EPYC).", "Together these used 14 vCPU-minutes."]}}